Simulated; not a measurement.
{"formula": "Ti2IrAu", "space_group": "P4/mmm", "property": "electric field gradients and quadrupole couplings", "method": {"name": "r²SCAN", "program": "dft", "known_error": "These runs use the DFT code's usual PAW data, as the ground state did."}, "notes": ["The gradients are for atoms at rest. Vzz is the tensor's principal value of largest size. A coupling is the size of eQVzz/h, for the isotope's tabulated quadrupole moment Q (Stone, IAEA, INDC(NDS)-0833, 2021).", "Spin–orbit coupling is left out, which can move the gradients at and beside Ir and Au. In our tests it moved some heavy elements' by next to nothing, and Bi's in Bi₂Se₃ by over half.", "The gradients are those of the magnetic state, whose order, uneven filling of the orbitals or slight distortion can give a site a gradient or an asymmetry that the structure's symmetry forbids. Where it makes a site's atoms differ, the largest is given. An NQR line leaves out the hyperfine field of that order, which would split it.", "The remaining notes are on the crystal's structure and ground state.", "r²SCAN can give a metal moments that are too large, or that the real one lacks, and can choose the wrong order."], "caution": "Some of these results are doubtful; see the notes after them.", "values": {"sites": {"Ti": {"Vzz_1e21_V_per_m2": 1.69, "asymmetry": 0.0, "isotope": "49Ti", "quadrupole_coupling_size_MHz": 10.1, "highest_NQR_line_MHz": 2.16}, "Ir": {"Vzz_1e21_V_per_m2": 2.45, "asymmetry": 0.0, "isotope": "191Ir", "quadrupole_coupling_size_MHz": 48.3, "highest_NQR_line_MHz": 24.2}, "Au": {"Vzz_1e21_V_per_m2": -2.55, "asymmetry": 0.0, "Vzz_axis": "along c", "isotope": "197Au", "quadrupole_coupling_size_MHz": 33.7, "highest_NQR_line_MHz": 16.9}}}, "structure": {"cell": {"a": 2.911, "c": 7.5}, "sites": [["Ti", "2g", 0, 0, 0.2309], ["Ir", "1c", 0.5, 0.5, 0], ["Au", "1d", 0.5, 0.5, 0.5]], "relaxed_in": "r²SCAN", "starting_structure": "a calculated one from the Alexandria database"}, "ground_state": {"method": "r²SCAN", "program": "dft", "energy_above_hull_meV_per_atom": 32, "magnetic_order": "antiferromagnetic"}, "notes_on_the_results": {"notes": ["At Au, a coarser mesh of k-points changes the gradient by 23%.", "By Löwdin's projections in the DFT code, Au's d orbitals hold 9.60 electrons, and dxy + dx²−y² − (dxz + dyz)/2 − dz² is +0.03, with z along the axis of Vzz. These counts move charge from anions to cations, so they compare only between sites with like neighbours, and to about 0.03 electron. A positive imbalance makes Vzz more positive, but uneven p orbitals, which aren't counted, often outweigh it.", "The gradient at Au is less sure than the known error says. Those of linear gold(I) were 11 to 38% too small, and those of square-planar gold(III) up to 1.9 mm/s off, most of all where the measured one is near zero.", "The gradient at Ir is less sure than the known error says.", "At Ti and Ir, a coarser mesh of k-points may change the gradient by up to a quarter, or by 0.04 × 10²¹ V/m² where it is small."]}, "run_times": {"this_property": ["r²SCAN single point with electric field gradients (8 atoms, 3,136 k-points, spin-polarised): 59 s on 16 vCPUs (Intel Xeon).", "r²SCAN single point with electric field gradients on a coarser k-mesh as a check (8 atoms, 1,452 k-points, spin-polarised): 3.9 min on 4 vCPUs (Intel Xeon).", "r²SCAN single point (8 atoms, 1,536 k-points, spin-polarised): 44 s on 16 vCPUs (AMD EPYC).", "Together these used 43 vCPU-minutes."]}}